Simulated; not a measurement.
{"formula": "Tl2AsHSe4", "space_group": "P1", "property": "electric field gradients and quadrupole couplings", "method": {"name": "r²SCAN+rVV10", "program": "dft", "known_error": "In our tests on 74 crystals, 83 quadrupole couplings of various elements lay typically 10% from the measured ones, and within 25% four times in five, though small ones can be far off."}, "notes": ["The gradients are for atoms at rest. Vzz is the tensor's principal value of largest size. A coupling is the size of eQVzz/h, for the isotope's tabulated quadrupole moment Q (Stone, IAEA, INDC(NDS)-0833, 2021). A site's number counts its element's sites in the structure's order.", "Spin–orbit coupling is left out, which can move the gradients at and beside Tl. In our tests it moved some heavy elements' by next to nothing, and Bi's in Bi₂Se₃ by over half.", "We haven't compared a gradient at Tl1 and Tl2 with measurement, so the known error doesn't cover it.", "Our tests had no ²H.", "The remaining notes are on the crystal's structure and ground state.", "Without spin–orbit coupling, a narrow gap in r²SCAN+rVV10 of a compound of Sb, Te, Hg or Tl can be too wide as well as too narrow."], "structure": {"cell": {"a": 6.373, "b": 6.474, "c": 6.596, "alpha": 109.49, "beta": 102.82, "gamma": 115.8}, "sites": [["Tl", "1a", 0, 0, 0], ["Tl", "1a", 0.3505, 0.5406, 0.8708], ["As", "1a", 0.8408, 0.5349, 0.3697], ["H", "1a", 0.3674, 0.9278, 0.4767], ["Se", "1a", 0.2686, 0.6455, 0.39], ["Se", "1a", 0.5556, 0.177, 0.9896], ["Se", "1a", 0.7586, 0.4101, 0.6529], ["Se", "1a", 0.8433, 0.916, 0.4459]], "relaxed_in": "r²SCAN+rVV10", "starting_structure": "a calculated one from the Alexandria database"}, "values": {"sites": {"Tl1": {"Vzz_1e21_V_per_m2": 9.12, "asymmetry": 0.63}, "Tl2": {"Vzz_1e21_V_per_m2": -6.54, "asymmetry": 0.59}, "As": {"Vzz_1e21_V_per_m2": 3.96, "asymmetry": 0.59, "Vzz_axis": "towards a neighbouring Se", "isotope": "75As", "quadrupole_coupling_size_MHz": 29.8, "highest_NQR_line_MHz": 15.7}, "H": {"Vzz_1e21_V_per_m2": 1.48, "asymmetry": 0.11, "isotope": "2H", "quadrupole_coupling_size_MHz": 0.102, "highest_NQR_line_MHz": 0.079}, "Se1": {"Vzz_1e21_V_per_m2": -43.7, "asymmetry": 0.58}, "Se2": {"Vzz_1e21_V_per_m2": 44.9, "asymmetry": 0.04}, "Se3": {"Vzz_1e21_V_per_m2": 48.1, "asymmetry": 0.07}, "Se4": {"Vzz_1e21_V_per_m2": 47.0, "asymmetry": 0.08}}}, "ground_state": {"method": "r²SCAN+rVV10", "program": "dft", "energy_above_hull_meV_per_atom": 33, "magnetic_order": "none"}, "notes_on_the_results": {"notes": ["By Löwdin's projections, As's p orbital along the axis of Vzz holds 0.98 electrons, and the two across it 0.97 each on average. These counts move charge from anions to cations, so they compare only between sites with like neighbours, and to about 0.03 electron. In our tests an imbalance of under 0.2 electron followed the gradient poorly."]}, "run_times": {"this_property": ["r²SCAN+rVV10 single point with electric field gradients (8 atoms, 6×6×6 k-mesh): 8 s on 16 vCPUs (AMD EPYC).", "r²SCAN+rVV10 single point (8 atoms, 6×6×6 k-mesh): 38 s on 16 vCPUs (Intel Xeon).", "Together these used 12 vCPU-minutes."]}}